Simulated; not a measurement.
{"formula": "IrSn4", "space_group": "P3_121", "property": "dilute substitutional solute", "of": {"solute": "Pd"}, "method": {"name": "r²SCAN supercell, relaxed in a fixed cell and corrected for its strain", "program": "dft", "known_error": "In pure non-magnetic metals, plain r²SCAN missed 22 measured heats of solution by 0.13 eV on average and up to 0.5, 32 changes of volume by 0.6 Å³ and up to 3.8, with transition metals' the worst, and 18 bindings with a vacancy by 0.07 eV and up to 0.2, and all three heats at saturation were 0.3 to 0.7 eV too high; no compound was checked."}, "notes": ["One atom of Pd took the place of one of Ir or Sn in a supercell of 60 atoms that repeats every 11.0 Å, and the atoms were relaxed in the fixed cell. Each of four unlike sites was calculated.", "An element's sites are numbered in the order in which the structure lists them.", "The values leave out spin–orbit coupling.", "The remaining notes are on the crystal's structure and ground state.", "r²SCAN puts grey tin, the reference for Sn, about 0.1 eV per atom too far below white tin, the metal (against the real difference in Mehl et al., arXiv:2010.07168). So a metal's formation energy can be about 0.1 eV too high for each Sn atom, as our fit to measured intermetallics also finds, with a wide scatter. That changes its energy above the hull only where elemental Sn is a competing phase."], "structure": {"cell": {"a": 6.849, "c": 8.617}, "sites": [["Ir", "3a", 0.3117, 0, "1/3"], ["Sn", "3b", 0.0842, 0, "5/6"], ["Sn", "3b", 0.6289, 0, "5/6"], ["Sn", "6c", 0.2341, 0.4952, 0.9344]], "relaxed_in": "r²SCAN", "starting_structure": "a calculated one from the Materials Cloud three-dimensional crystals database, as copied in the data set Massive Atomic Diversity"}, "values": {"replaces": "Ir", "heat_of_solution_from_its_element_eV": -0.7, "chemical_potential_of_the_replaced_atom_for_that_heat_from_its_element_eV": -0.89, "heat_of_solution_at_saturation_eV": 0.32, "change_of_volume_Å3_per_solute_atom": 3.4}, "ground_state": {"method": "r²SCAN", "program": "dft", "energy_above_hull_meV_per_atom": 13, "magnetic_order": "none"}, "notes_on_the_results": {"notes": ["Its heat of solution on Ir is −0.70 eV, counted from fcc Pd (space group Fm-3m, ferromagnetic in r²SCAN, unlike the real metal; the moments lower that metal by about 10 meV per Pd atom), so dissolving it gives off heat. That is for the growth of the host that favours the solute most, with a chemical potential, counted from the element at 0 K, of −0.89 eV for Ir, in equilibrium with elemental Sn and solid IrSn₂ from the Materials Project. The heat would be −0.28 eV on Sn1, 0.04 eV on Sn2 and 0.41 eV on Sn3, in the growth that favours each. At saturation the heat on Ir is 0.32 eV, with chemical potentials, counted from the elements at 0 K, of −1.02 eV for Pd and −0.89 eV for Ir, in equilibrium with solid IrSn₂ from the Materials Project and solid IrPdSn₄ from Alexandria. That heat depends on how stable solid IrPdSn₄ really is, for which only a predicted structure was used. The higher the heat at saturation, the less dissolves.", "With the Pd on Ir, relaxing moves the nearest atoms: 8 Sn by 0.04 Å outwards. The Pd ends 0.03 Å off the site, and as nearest neighbours has 8 Sn at 2.77 to 2.91 Å. By the cell's stress and the host's bulk modulus, each atom of Pd would swell the crystal by 3.4 Å³, or 15% of a mean atom's volume. The Pd has next to no moment.", "On Sn1 the Pd would change the volume by −7.3 Å³, and has 7 Sn at 2.84 to 3.10 Å and 2 Ir at 3.01 Å. On Sn2 it would change the volume by +5.3 Å³, ends 1.18 Å off the site, and has 6 Sn at 2.59 to 2.87 Å. On Sn3 it would change the volume by −5.9 Å³, and has 6 Sn at 2.69 to 3.47 Å and 2 Ir at 2.95 to 3.14 Å.", "No site between the atoms was calculated. Each cell was relaxed again after the Pd had been pushed 0.3 Å off its place, so that no symmetry could hold it. That gained no more than 0.02 eV. A lower form may still have been missed. Zero-point motion and the entropy of vibrations are left out."]}, "run_times": {"this_property": ["Choice of a supercell: 2 s on 16 vCPUs (AMD EPYC).", "r²SCAN single point (15 atoms, 512 k-points): 61 s on 16 vCPUs (AMD EPYC).", "r²SCAN single point, 10 runs: from 23 s (15 atoms, 512 k-points) to 6.2 min (60 atoms, 128 k-points) on 16 vCPUs, summing to 27 min.", "r²SCAN relaxation in a fixed cell, 12 runs (60 atoms, 18 k-points): from 66 s (4 steps) to 2.5 min (11 steps) on 16 vCPUs (AMD EPYC), summing to 22 min.", "Together these used 13 vCPU-hours.", "Its runs, timed or not, include those on the perfect crystal, but not any shared ones behind its elements' energies and its competing phases."]}}